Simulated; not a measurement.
{"material": "amorphous C₈₅B₁₀Si₅ at 3.046 g/cm³", "nominal_atomic_percent": {"B": 10.0, "C": 85.0, "Si": 5.0}, "how_its_cells_were_made": "Learned potentials (NEPs) cooled 6 melts of about 100 atoms (starting temperature 4800 to 5500 K) at 11 to 190 K/ps, at the stated density. Of several coolings of each, the amorphous one of lowest energy was annealed by the learned potential PET-MAD. The amorphous ones were 6 from NEP89. VASP, in r²SCAN+rVV10 without spin, then relaxed each glass's atoms at 0 K. Springs hindered gas molecules from forming while it was hot. The density is an input. So fast a quench leaves far more dangling bonds than a real film has, and the composition may really crystallise or unmix.", "cell": "Number 1 of 6. One cell's values scatter about the glass's.", "atoms_in_the_cell": {"B": 10, "C": 85, "Si": 5}, "structure": {"method": "A learned potential's quench, last relaxed in r²SCAN+rVV10 by our DFT code.", "cubic_cell_side_angstrom": 8.845, "positions_angstrom": {"B": [[6.33, 3.35, 2.49], [7.98, 3.22, 7.42], [7.46, 2.79, 0.27], [3.65, 2.6, 7.23], [2.49, 7.25, 4.56], [7.27, 0.51, 2.87], [5.03, 4.89, 7.54], [1.7, 5.65, 0.92], [1.99, 0.99, 5.42], [2.11, 4.26, 5.39]], "C": [[6.82, 6.69, 6.59], [3.09, 1.62, 1.83], [6.97, 4.11, 5.25], [5.53, 1.21, 1.05], [3.67, 5.95, 4.11], [8.24, 4.18, 8.8], [5.03, 8.34, 4.42], [8.31, 1.5, 2.33], [7.8, 0.28, 0.1], [1.45, 2.07, 6.64], [1.14, 6.42, 8.5], [0.28, 4.17, 1.03], [6.06, 2.77, 1.05], [0.95, 6.5, 5.21], [1.51, 3.26, 1.02], [1.59, 5.53, 7.37], [7.69, 8.27, 3.96], [3.89, 4.3, 0.81], [1.66, 7.86, 8.69], [4.05, 1.72, 0.66], [3.99, 7.31, 4.81], [6.73, 5.42, 7.37], [1.71, 1.37, 8.02], [0.5, 7.66, 5.92], [0.7, 5.05, 3.29], [8.36, 7.08, 3.3], [5.62, 7.64, 6.79], [8.17, 6.68, 1.95], [8.44, 0.03, 7.52], [2.34, 3.3, 6.66], [1.18, 0.03, 7.71], [6.64, 1.09, 5.97], [3.35, 1.32, 8.14], [4.3, 5.5, 6.33], [4.28, 6.98, 6.27], [7.5, 5.5, 8.66], [7.5, 2.45, 3.25], [1.78, 2.61, 3.41], [1.85, 8.11, 3.54], [4.9, 3.28, 7.72], [1.98, 7.67, 2.26], [0.3, 5.3, 1.92], [6.57, 6.43, 5.11], [2.4, 4.28, 0.31], [2.5, 3.02, 2.2], [8.24, 7.42, 7.09], [2.9, 1.83, 4.25], [3.2, 7.77, 7.0], [5.87, 8.67, 5.69], [6.41, 7.77, 4.58], [3.88, 8.76, 7.95], [1.24, 8.32, 1.19], [4.7, 3.11, 0.39], [5.79, 0.55, 2.33], [3.61, 1.16, 3.16], [0.31, 6.17, 3.99], [8.52, 6.71, 8.45], [1.07, 1.86, 0.51], [8.47, 7.77, 0.84], [1.62, 0.97, 1.58], [2.14, 4.32, 7.73], [2.79, 6.51, 1.8], [3.74, 6.77, 0.59], [4.48, 5.55, 0.11], [4.79, 0.4, 3.29], [6.24, 0.5, 8.73], [1.05, 0.4, 4.13], [4.91, 3.83, 3.07], [0.88, 1.37, 2.91], [1.85, 8.42, 6.42], [8.38, 1.62, 0.77], [5.19, 7.06, 0.59], [7.17, 4.28, 6.63], [3.32, 5.6, 2.82], [8.71, 8.76, 5.02], [3.74, 4.92, 5.17], [1.46, 5.5, 6.0], [3.08, 7.68, 8.48], [8.15, 0.87, 6.21], [5.35, 8.2, 8.21], [3.64, 4.18, 2.3], [6.05, 4.91, 3.0], [6.52, 5.25, 4.43], [8.81, 2.26, 6.35], [1.24, 3.87, 4.08]], "Si": [[8.5, 3.18, 4.71], [6.45, 5.98, 1.44], [4.21, 3.18, 4.66], [6.26, 2.02, 7.53], [6.26, 2.32, 4.68]]}}, "density": {"method": "It's an input.", "g_per_cm3": 3.05}, "pressure": {"method": "The static pressure at that density, in r²SCAN+rVV10 by our DFT code.", "known_error": "It was within 1.5 GPa of VASP's in 19 films. It depends on the quench, and isn't a prediction of a deposited film's stress.", "gpa": 4.9}, "thermal_conductivity": {"method": "Calculated by the harmonic theory of Allen and Feldman, in r²SCAN+rVV10 without spin, by our plane-wave PAW DFT code. That relaxed the cell's atoms again at its volume, to 0.003 eV/Å, and found its force constants by perturbation theory, at 500 eV and the k-point (¼, ¼, ¼). They were interpolated to 4×4×4 wavevectors, with the long-ranged forces of the Born charges. A mode's diffusivity sums its couplings to the others by the heat flux, and we gave that sum's delta function a Gaussian's standard deviation of 2.8 meV, which is four spacings of the lower half of the modes. The modes have Bose–Einstein statistics, and the structure is frozen at every temperature. Anharmonicity, the long free paths of sound waves, any electrons' heat and a film's interfaces are left out.", "known_error": "It failed its check, and can read far too low. For 17 films of silicon nitride, silicon and carbon at room temperature, it gave a median 0.7 of the measured value, and 0.4 to 1.0 for eight in ten. It told them apart no better than one constant does. Hydrogenated silicon came out at a third of the measured value, and a bulk diamond-like carbon at under a tenth. Three carbon films read 0.8 to 1.5 at room temperature, and 0.4 to 0.9 at 100 K.", "cautions": ["Some of these results are doubtful; see the notes after them."], "at_300_k_w_per_m_k": 1.93, "along_x_y_and_z_at_300_k_w_per_m_k": [1.74, 1.93, 2.11], "by_temperature_w_per_m_k": {"100 K": 0.436, "150 K": 0.832, "200 K": 1.24, "250 K": 1.61, "300 K": 1.93, "400 K": 2.39, "500 K": 2.7, "600 K": 2.9}, "notes_on_the_results": {"cautions": ["In this cell, halving or doubling the Gaussian changes the value at 300 K by 14%.", "In this cell, halving or doubling the Gaussian changes the value at 100 K by 44%."]}}, "dielectric_response": {"method": "Perturbation theory in r²SCAN+rVV10 by our DFT code, on a shifted 2×2×2 mesh, with the ions' part from the harmonic modes at Γ. One soft mode can dominate that part in a cell.", "known_error": "These weren't checked against measurements, and defect levels in a quenched cell's gap can inflate them. In 16 cells the electronic constant was a median 7% above that of a method in VASP, and the static one 11%.", "electronic_dielectric_constant": 10.4, "static_dielectric_constant": 13.0, "mean_born_charges_e": {"B": 0.73, "C": -0.25, "Si": 2.72}}, "run_times": ["r²SCAN+rVV10 relaxation, perturbation theory with a field and Allen–Feldman sums in our DFT code (100 atoms): 383 s on 16 vCPUs (AMD EPYC)."]}